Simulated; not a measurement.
{"material": "Ni(111) on Y₂Si₂O₇(111) (thortveitite structure)", "family": "metal films on oxides and halides", "design": {"metal": "Ni(111)", "substrate": "Y2Si2O7(111)"}, "interface": "Ni(111) on Y₂Si₂O₇(111) (thortveitite structure)", "metal_structure": "fcc", "model": "A clean film on a clean face, at 0 K. It is strained to a common cell with at least six of its atoms to a layer, and never to a smaller one or a multiple of that, even where the two lattices match, so it usually meets the face at many different sites. The work of adhesion is the work to part them, or twice the metal's surface energy if that is less. The contact angle follows from it by the Young–Dupré equation.", "method": "r²SCAN+rVV10 with PAW at 450 eV, in the DFT code. The learned potential PET-MAD searched for the face's reconstruction and the film's placing, and DFT relaxed the lowest that it found, with the ceramic's lower half held and the film's outer layers rigid. There is no dipole correction. Each material's crystal and surface energy, and an insulator's band edges, were calculated once beforehand, and aren't among this design's timed runs.", "check_against_measurements": {"summary": "The work of adhesion was compared with published wetting, mostly read at second hand (Harding 1970, Ogino 1973, Li 1992, Gladkikh 2015, and others). Nearly all is of liquid drops, whose works were divided by 0.78, the median ratio of the liquids' measured tensions to the calculated surface energies. On 46 pairs, changes were 0.73 J/m² off, against 0.84 for predicting none, but changes of substrate alone were no better than predicting none, and Fe, Co and Ni on silica came out about 1 J/m² too low. So the least change is supported only for a change of metal. A single contact angle, fitted to all pairs, does better, at 0.60. Pairs that reacted in the laboratory were left out, though some are allowed here, such as Ti on MgO. The angle was not scored, and the height and the barrier are unchecked. Three pairs that were found later, on Y₂O₃ and BaTiO₃, were missed by 0.4 to 0.6 J/m², and leave those figures nearly as they are. Only 16 of the listed crystals were compared, so the rest are unchecked, as are films of Sb, Bi and compounds.", "properties": {"work of adhesion": {"bar": "missed, with an error in a change of 0.73 J/m² where at most 0.45 was allowed, and 73% of signs right where 80% were needed", "least_change_taken_as_resolved": "0.8 J/m²"}}, "failed": {"a work of adhesion's change between two substrates": "an error in a change of 0.68 J/m², against a bar of 0.45 and 0.60 for predicting no change"}}, "known_limit": "The work to part is the strained film's, while the metal's surface energy is the unstrained one. The contact angle, the cap on the work of adhesion and any interface energy therefore mix the two, and may be biased where the strain changes the film's area by over 5%, as it does in this cell. The size of that bias wasn't calculated.", "warnings": ["The pair was screened for reactions by a potential with no spin, which can miss this metal's."], "work_of_adhesion_J_per_m2": 0.99, "work_to_part_J_per_m2": 0.99, "work_to_part_before_sides_relax_J_per_m2": 1.33, "work_to_part_by_PET_MAD_J_per_m2": 0.72, "given_back_as_sides_relax_J_per_m2": {"film": 0.11, "ceramic": 0.22}, "contact_angle_degrees": 127, "metal_surface_energy_J_per_m2": 2.47, "ceramic_surface_energy_mean_of_both_faces_J_per_m2": 1.54, "first_layer_above_highest_ceramic_atom_angstrom": 1.71, "first_layer_to_nearest_ceramic_atom": {"Ni–O": {"least_angstrom": 2.04, "mean_angstrom": 2.67, "film_atoms": 16, "film_atoms_near_the_least": 6, "near_means_within_angstrom": 0.35}, "Ni–Y": {"least_angstrom": 2.63, "mean_angstrom": 3.45, "film_atoms": 16, "film_atoms_near_the_least": 2, "near_means_within_angstrom": 0.35}, "Ni–Si": {"least_angstrom": 2.93, "mean_angstrom": 3.61, "film_atoms": 16, "film_atoms_near_the_least": 3, "near_means_within_angstrom": 0.35}}, "in_the_top_angstrom_of_a_cell_of_the_bare_face": "3 O, 1 Y and 1 Si", "area_angstrom2": 87.5, "film_principal_strains": [0.0455, 0.0051], "angle_as_laid_between_film_shortest_in_plane_bond_and_face_shortest_repeat_degrees": 11.3, "k_mesh": [3, 3, 1], "electron_barrier_with_HSE06_edges_eV": 2.52, "ceramic_HSE06_gap_on_its_mesh_eV": 6.62, "barrier_range_over_the_middle_atoms_eV": 0.69, "barrier_definition": "The bulk's HSE06 conduction edge, lined up on the electrostatic potential at the slab's middle atoms, less the slab's r²SCAN+rVV10 Fermi level. The range is the span of those atoms' line-ups. That span is between single sites of a thin, relaxed slab, and isn't the mean's error. In 173 test designs the innermost atoms alone moved the mean by at most about 0.25 eV.", "bulk_HSE06_and_r2SCAN_edges_seconds_on_16_CPUs": 20, "crystals": ["Y₂Si₂O₇ is indexed in C2/m, with a = 6.875 Å, b = 8.963 Å, c = 4.717 Å, β = 101.7°, as DFT relaxed it. It started from the Crystallography Open Database's entry 2013549, which PET-MAD relaxed first."], "structure_relaxed_by_PET_MAD": {"cell_angstrom": [[4.769, 7.744, 0.0], [-6.528, 7.744, 0.0], [0.0, 0.0, 27.35]], "elements": ["O", "O", "Y", "Y", "O", "O", "Si", "Si", "O", "O", "O", "O", "O", "O", "Si", "Si", "O", "O", "Y", "Y", "O", "O", "O", "O", "Y", "Y", "O", "O", "Si", "Si", "O", "O", "O", "O", "O", "O", "Si", "Si", "O", "O", "Y", "Y", "O", "O", "O", "O", "Y", "Y", "O", "O", "Si", "Si", "O", "O", "O", "O", "O", "O", "Si", "Si", "O", "O", "Y", "Y", "O", "O", "Ni", "Ni", "Ni", "Ni", "Ni", "Ni", "Ni", "Ni", "Ni", "Ni", "Ni", "Ni", "Ni", "Ni", "Ni", "Ni", "Ni", "Ni", "Ni", "Ni", "Ni", "Ni", "Ni", "Ni", "Ni", "Ni", "Ni", "Ni", "Ni", "Ni", "Ni", "Ni", "Ni", "Ni", "Ni", "Ni", "Ni", "Ni", "Ni", "Ni", "Ni", "Ni", "Ni", "Ni", "Ni", "Ni", "Ni", "Ni", "Ni", "Ni", "Ni", "Ni", "Ni", "Ni", "Ni", "Ni", "Ni", "Ni", "Ni", "Ni", "Ni", "Ni", "Ni", "Ni"], "positions_angstrom": [[1.172, 7.568, 5.5], [-4.476, 7.568, 5.5], [1.743, 5.251, 6.072], [-3.905, 5.251, 6.072], [0.054, 3.976, 5.797], [-0.826, 11.721, 5.797], [-3.348, 8.263, 6.473], [2.3, 8.263, 6.473], [-2.454, 6.92, 6.782], [3.194, 6.92, 6.782], [-2.076, 9.35, 6.3], [-1.197, 1.606, 6.3], [-3.368, 11.599, 6.63], [-2.489, 3.855, 6.63], [-1.887, 11.01, 6.777], [-1.007, 3.266, 6.777], [-4.32, 8.92, 7.596], [1.328, 8.92, 7.596], [-0.486, 7.64, 7.173], [-6.134, 7.64, 7.173], [0.812, 6.021, 7.923], [-4.836, 6.021, 7.923], [-0.431, 3.315, 8.317], [-1.31, 11.06, 8.317], [1.426, 2.353, 9.202], [0.546, 10.097, 9.202], [-1.005, 8.388, 9.217], [-0.126, 0.644, 9.217], [1.464, 5.828, 9.404], [-4.184, 5.828, 9.404], [2.34, 4.454, 9.479], [-3.308, 4.454, 9.479], [2.429, 7.075, 9.834], [-3.219, 7.075, 9.834], [-3.132, 9.645, 10.35], [2.519, 9.653, 10.293], [-2.226, 8.282, 10.289], [3.414, 8.291, 10.28], [0.201, 5.734, 10.45], [-0.676, 13.478, 10.452], [-2.202, 11.744, 10.243], [-1.331, 4.004, 10.25], [0.394, 2.962, 11.216], [-0.477, 10.701, 11.233], [-1.586, 8.008, 11.776], [4.071, 8.01, 11.762], [-0.29, 6.414, 12.535], [-1.158, 14.162, 12.518], [-2.873, 12.695, 12.073], [-2.037, 5.018, 12.038], [0.702, 2.978, 12.813], [-0.055, 10.699, 12.803], [-4.747, 9.618, 13.16], [1.165, 9.737, 13.065], [1.276, 4.514, 13.216], [0.374, 12.28, 13.242], [1.792, 6.891, 12.749], [-3.861, 6.914, 12.836], [2.574, 5.522, 13.121], [-3.076, 5.532, 13.15], [-1.293, 10.357, 13.8], [-0.636, 2.824, 13.722], [-2.878, 8.832, 13.497], [2.863, 8.726, 13.572], [3.648, 6.074, 14.256], [-1.973, 6.006, 14.292], [2.439, 12.698, 15.936], [1.564, 10.283, 15.975], [5.583, 15.644, 15.949], [4.866, 13.223, 16.006], [0.697, 14.692, 15.996], [-0.026, 12.27, 15.963], [3.89, 17.602, 15.732], [3.175, 15.112, 15.857], [-0.864, 16.612, 15.935], [-1.676, 14.23, 15.879], [2.305, 19.466, 16.017], [1.518, 17.051, 16.126], [4.045, 10.749, 15.729], [-3.311, 16.146, 16.159], [0.697, 21.496, 15.943], [-0.081, 19.0, 16.01], [3.439, 13.749, 17.914], [2.644, 11.326, 17.838], [1.814, 8.921, 17.949], [5.856, 14.242, 17.9], [1.801, 15.63, 17.938], [1.022, 13.238, 17.9], [0.2, 10.836, 17.875], [4.16, 16.192, 17.806], [0.15, 17.623, 17.945], [-0.646, 15.2, 17.884], [-1.396, 12.795, 17.894], [2.592, 18.114, 17.924], [-1.492, 19.546, 17.893], [-2.24, 17.193, 17.91], [-3.029, 14.692, 17.958], [0.939, 20.044, 17.912], [4.473, 14.755, 19.849], [3.688, 12.334, 19.849], [2.904, 9.914, 19.849], [2.12, 7.494, 19.849], [2.841, 16.691, 19.849], [2.057, 14.271, 19.849], [1.272, 11.85, 19.849], [0.488, 9.43, 19.849], [1.209, 18.627, 19.849], [0.425, 16.207, 19.849], [-0.36, 13.787, 19.849], [-1.144, 11.366, 19.849], [-0.423, 20.563, 19.849], [-1.207, 18.143, 19.849], [-1.991, 15.723, 19.849], [-2.776, 13.302, 19.849], [2.339, 12.819, 21.85], [1.555, 10.398, 21.85], [5.539, 15.723, 21.85], [4.755, 13.303, 21.85], [0.707, 14.755, 21.85], [-0.077, 12.334, 21.85], [3.908, 17.659, 21.85], [3.123, 15.239, 21.85], [-0.925, 16.691, 21.85], [-1.709, 14.271, 21.85], [2.276, 19.595, 21.85], [1.491, 17.175, 21.85], [3.971, 10.882, 21.85], [-3.341, 16.207, 21.85], [0.644, 21.531, 21.85], [-0.14, 19.111, 21.85]]}, "structure_relaxed_by_DFT": {"cell_angstrom": [[4.769, 7.744, 0.0], [-6.528, 7.744, 0.0], [0.0, 0.0, 27.35]], "elements": ["O", "O", "Y", "Y", "O", "O", "Si", "Si", "O", "O", "O", "O", "O", "O", "Si", "Si", "O", "O", "Y", "Y", "O", "O", "O", "O", "Y", "Y", "O", "O", "Si", "Si", "O", "O", "O", "O", "O", "O", "Si", "Si", "O", "O", "Y", "Y", "O", "O", "O", "O", "Y", "Y", "O", "O", "Si", "Si", "O", "O", "O", "O", "O", "O", "Si", "Si", "O", "O", "Y", "Y", "O", "O", "Ni", "Ni", "Ni", "Ni", "Ni", "Ni", "Ni", "Ni", "Ni", "Ni", "Ni", "Ni", "Ni", "Ni", "Ni", "Ni", "Ni", "Ni", "Ni", "Ni", "Ni", "Ni", "Ni", "Ni", "Ni", "Ni", "Ni", "Ni", "Ni", "Ni", "Ni", "Ni", "Ni", "Ni", "Ni", "Ni", "Ni", "Ni", "Ni", "Ni", "Ni", "Ni", "Ni", "Ni", "Ni", "Ni", "Ni", "Ni", "Ni", "Ni", "Ni", "Ni", "Ni", "Ni", "Ni", "Ni", "Ni", "Ni", "Ni", "Ni", "Ni", "Ni", "Ni", "Ni"], "positions_angstrom": [[1.172, 7.568, 5.5], [-4.476, 7.568, 5.5], [1.743, 5.251, 6.072], [-3.905, 5.251, 6.072], [0.054, 3.976, 5.797], [-0.826, 11.721, 5.797], [-3.348, 8.263, 6.473], [2.3, 8.263, 6.473], [-2.454, 6.92, 6.782], [3.194, 6.92, 6.782], [-2.076, 9.35, 6.3], [-1.197, 1.606, 6.3], [-3.368, 11.599, 6.63], [-2.489, 3.855, 6.63], [-1.887, 11.01, 6.777], [-1.007, 3.266, 6.777], [-4.32, 8.92, 7.596], [1.328, 8.92, 7.596], [-0.486, 7.64, 7.173], [-6.134, 7.64, 7.173], [0.812, 6.021, 7.923], [-4.836, 6.021, 7.923], [-0.431, 3.315, 8.317], [-1.31, 11.06, 8.317], [1.426, 2.353, 9.202], [0.546, 10.097, 9.202], [-1.005, 8.388, 9.217], [-0.126, 0.644, 9.217], [1.464, 5.828, 9.404], [-4.184, 5.828, 9.404], [2.34, 4.454, 9.479], [-3.308, 4.454, 9.479], [2.429, 7.075, 9.834], [-3.219, 7.075, 9.834], [-3.126, 9.651, 10.329], [2.518, 9.654, 10.274], [-2.227, 8.285, 10.29], [3.413, 8.293, 10.279], [0.191, 5.734, 10.436], [-0.678, 13.484, 10.446], [-2.194, 11.751, 10.252], [-1.329, 4.005, 10.257], [0.398, 2.955, 11.182], [-0.464, 10.694, 11.212], [-1.586, 8.011, 11.772], [4.071, 8.013, 11.752], [-0.303, 6.414, 12.546], [-1.153, 14.184, 12.538], [-2.843, 12.696, 12.072], [-2.034, 5.005, 12.032], [0.698, 2.953, 12.783], [-0.059, 10.69, 12.79], [-4.771, 9.559, 13.098], [1.179, 9.75, 13.06], [1.298, 4.481, 13.188], [0.363, 12.275, 13.23], [1.776, 6.879, 12.671], [-3.853, 6.904, 12.795], [2.569, 5.526, 13.082], [-3.079, 5.523, 13.136], [-1.301, 10.326, 13.762], [-0.636, 2.8, 13.685], [-2.89, 8.823, 13.511], [2.859, 8.706, 13.566], [3.594, 6.129, 14.232], [-1.981, 6.026, 14.27], [2.39, 12.708, 15.966], [1.542, 10.299, 15.993], [5.537, 15.648, 15.996], [4.83, 13.22, 16.031], [0.657, 14.696, 16.016], [-0.06, 12.27, 15.974], [3.859, 17.59, 15.782], [3.131, 15.122, 15.918], [-0.909, 16.601, 15.975], [-1.718, 14.221, 15.923], [2.276, 19.46, 16.029], [1.47, 17.06, 16.134], [3.994, 10.761, 15.768], [-3.361, 16.154, 16.159], [0.657, 21.502, 15.971], [-0.116, 19.0, 16.022], [3.404, 13.729, 17.966], [2.609, 11.303, 17.885], [1.793, 8.904, 17.992], [5.821, 14.216, 17.922], [1.774, 15.631, 17.981], [0.992, 13.231, 17.937], [0.177, 10.824, 17.921], [4.142, 16.177, 17.855], [0.114, 17.612, 17.99], [-0.67, 15.169, 17.906], [-1.434, 12.772, 17.937], [2.554, 18.098, 17.959], [-1.522, 19.531, 17.919], [-2.274, 17.16, 17.949], [-3.064, 14.692, 17.997], [0.913, 20.036, 17.946], [4.452, 14.736, 19.911], [3.667, 12.316, 19.911], [2.883, 9.896, 19.911], [2.099, 7.476, 19.911], [2.82, 16.672, 19.911], [2.036, 14.252, 19.911], [1.251, 11.832, 19.911], [0.467, 9.412, 19.911], [1.188, 18.608, 19.911], [0.404, 16.188, 19.911], [-0.38, 13.768, 19.911], [-1.165, 11.348, 19.911], [-0.444, 20.544, 19.911], [-1.228, 18.124, 19.911], [-2.012, 15.704, 19.911], [-2.797, 13.284, 19.911], [2.318, 12.8, 21.912], [1.534, 10.38, 21.912], [5.518, 15.704, 21.912], [4.734, 13.284, 21.912], [0.686, 14.736, 21.912], [-0.098, 12.316, 21.912], [3.886, 17.64, 21.912], [3.102, 15.22, 21.912], [-0.946, 16.672, 21.912], [-1.73, 14.252, 21.912], [2.255, 19.576, 21.912], [1.47, 17.156, 21.912], [3.95, 10.864, 21.912], [-3.362, 16.188, 21.912], [0.623, 21.512, 21.912], [-0.161, 19.092, 21.912]]}, "run_times": ["search of a film's placings with PET-MAD (130 atoms): 199 s on 16 vCPUs (AMD EPYC).", "r²SCAN+rVV10 relaxation of a slab (130 atoms): 796 s on 60 vCPUs (AMD EPYC).", "r²SCAN+rVV10 relaxation of a slab, 4 runs (64 to 66 atoms): 70 to 683 s each on 16 vCPUs (AMD EPYC).", "r²SCAN+rVV10 levels of a slab (130 atoms): 119 s on 60 vCPUs (AMD EPYC)."]}